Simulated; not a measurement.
{"formula": "CdZnSeS", "space_group": "P3m1", "property": "spin–orbit splittings at the band edges", "method": {"name": "r²SCAN with spin–orbit coupling", "program": "dft", "known_error": "In our tests on 11 semiconductors with no atom heavier than tellurium, r²SCAN's split-off energies were typically 5% under the measured ones (in Carrier and Wei, arXiv:cond-mat/0403409), while its gaps are usually too narrow, and its spin splittings have had only one test against measurement (Sakano et al., arXiv:1205.3005)."}, "notes": ["The bands, and so the gap, were made self-consistent with spin–orbit coupling, with no atom moved.", "The remaining notes are on the crystal's structure and ground state.", "The gap in r²SCAN is typically 20 to 30% too narrow, by our tests."], "values": {"r²SCAN_gap_without_the_coupling_eV": 1.7, "r²SCAN_gap_with_the_coupling_eV": 1.62, "valence_top_at": "Γ", "conduction_bottom_at": "Γ", "valence_split_off_energy_eV": 0.22, "valence_spin_splitting_meV": 0, "valence_spin_splitting_coefficient_α_eV_Å": "under 0.05", "conduction_spin_splitting_meV": 0, "conduction_spin_splitting_coefficient_α_eV_Å": "under 0.05"}, "measured": ["Measured on Cd0.5Zn0.5S0.5Se0.5 (wurtzite, P63mc): band gap 2.43 eV (film, 300 K, optical transmission).", "Measured on Cd0.5Zn0.5S0.5Se0.5 (wurtzite, P63mc): band gap 2.45 eV (film, 300 K, optical transmission)."], "structure": {"cell": {"a": 4.074, "c": 6.691}, "sites": [["Cd", "1a", 0, 0, 0], ["Zn", "1b", "1/3", "2/3", 0.4852], ["Se", "1a", 0, 0, 0.6043], ["S", "1b", "1/3", "2/3", 0.1374]], "relaxed_in": "r²SCAN", "starting_structure": "a calculated one from the Open Quantum Materials Database"}, "ground_state": {"method": "r²SCAN", "program": "dft", "energy_above_hull_meV_per_atom": 41, "magnetic_order": "none"}, "notes_on_the_results": {"notes": ["Without the coupling, the valence edge at Γ has three levels within 148 meV. With it, the second pair of levels there lies 84 meV lower than the first, and the third 299 meV lower. That fits one threefold level which the crystal field has split, with a split-off energy of 221 meV, though the levels' orbitals weren't examined.", "Without the coupling, the conduction edge isn't a threefold level that lies clear of the other bands, so it gets no split-off energy.", "Spins at the valence edge: the band's two branches lie within 1 meV of each other. Near Γ they have no splitting that is linear in k, or one with a coefficient under 0.05 eV Å.", "Spins at the conduction edge: the band's two branches lie within 1 meV of each other. Near Γ they have no splitting that is linear in k, or one with a coefficient under 0.05 eV Å."]}, "run_times": {"this_property": ["r²SCAN+SOC single point with band energies (4 atoms, 144 k-points, with a search for the band edges over many further k-points): 7 s on 16 vCPUs (AMD EPYC)."]}}